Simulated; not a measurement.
{"formula": "Ba3In2Ge4", "space_group": "C2/m", "property": "orbital make-up of the electronic states", "method": {"name": "r²SCAN, with Löwdin's projections of the states", "program": "our DFT code", "known_error": "In our tests on 61 crystals, our DFT code and VASP agreed within 0.05 eV on a centre and 1 point on a share nine times in ten, but another choice of orbitals often changes a share by 10 to 60% of itself, and typically moves a centre by 0.1 eV, or by 0.3 for an early metal's d and 0.7 for a metal's p."}, "notes": ["Our DFT code projects the states on free atoms' orbitals, made orthogonal by Löwdin's method, and our own script averages over energy, so counts and shares are approximate.", "A shell's centre is the mean energy of the middle 80% of its filled states, over all its element's atoms, and its marks are the means around their 10% and 90% points. Its count includes its share of the bonds, so a formally empty shell has one too.", "Energies are from the Fermi level, and states are counted down to −17 eV. A shell may have gaps between its marks, so its centre is a mean and needn't be a level. Weight in a distant band can pull a mark far out, and the centre too.", "Densities of states are of both spins, and are converged to about 5%, except beside narrow peaks and in dips. Those at the Fermi level are averaged over about 0.1 eV, so beside a steep edge they take in its tail.", "The rest of the states lies in shells that aren't named, such as most elements' outer s, or in no orbital, as between the atoms. Most metals' empty p shells aren't projected on, so their neighbours' counts and shares take in part of that weight.", "The empty d shell of Ba is projected on for the shares, and not for the counts.", "The d shell of Ba is wide enough to take in part of the neighbours' states, so its weight at the Fermi level can be too high.", "These states are calculated without spin–orbit coupling, which would split Ba 5p and In 5p."], "structure": {"cell": {"a": 12.987, "b": 4.533, "c": 9.317, "beta": 92.32}, "sites": [["Ba", "2a", 0, 0, 0], ["Ba", "4i", 0.3372, 0, 0.3296], ["In", "4i", 0.3688, 0, 0.7027], ["Ge", "4i", 0.0314, 0, 0.373], ["Ge", "4i", 0.2972, 0, 0.9741]], "relaxed_in": "r²SCAN", "starting_structure": "a calculated one from the Alexandria database"}, "values": {"filled_shells": {"Ba 5p": {"electrons_per_atom": 5.9, "centre_eV": -13.9, "lower_mark_eV": -14.1, "upper_mark_eV": -13.4}, "In 5s": {"electrons_per_atom": 1.3, "centre_eV": -5.77, "lower_mark_eV": -9.2, "upper_mark_eV": -2.5}, "In 5p": {"electrons_per_atom": 2.4, "centre_eV": -2.76, "lower_mark_eV": -9.8, "upper_mark_eV": -0.4}, "Ge 4s": {"electrons_per_atom": 1.5, "centre_eV": -8.51, "lower_mark_eV": -10.4, "upper_mark_eV": -4.3}, "Ge 4p": {"electrons_per_atom": 3.2, "centre_eV": -2.62, "lower_mark_eV": -7.1, "upper_mark_eV": -0.8}}, "states_at_the_fermi_level_per_eV_per_atom": 0.44, "mean_states_per_eV_per_atom_in_ranges_from_the_fermi_level": {"−1.5 to 0 eV": 0.42, "−0.3 to 0 eV": 0.46, "0 to 0.3 eV": 0.47, "0 to 1.5 eV": 0.42}, "shares_at_the_fermi_level_percent": {"Ba 5d": 42, "Ge 4p": 26, "In 5p": 20, "Ge 4s": 3, "In 5s": 2, "the rest": 6}, "states_at_the_fermi_level_per_eV_per_atom_of_its_element": {"Ba 5d": 0.55, "In 5s": 0.045, "In 5p": 0.4, "Ge 4s": 0.029, "Ge 4p": 0.26}}, "ground_state": {"method": "r²SCAN", "program": "our DFT code", "energy_above_hull_meV_per_atom": 52, "magnetic_order": "none"}, "notes_on_the_results": {"notes": ["Within 1.5 eV of the Fermi level the density of states, per eV and atom and averaged over about 0.1 eV, is highest (0.61) at the lower end of that range. Within 1.5 eV of the Fermi level it is lowest (0.25) at −0.65 eV."]}, "run_times": {"this_property": ["Our DFT code, r²SCAN single point with density of states, 2 runs (9 atoms, 256 k-points, 1,575-point k-mesh for the density of states): 53 to 58 s each on 16 vCPUs (AMD EPYC).", "Of these, the runs added for the analysis of the shells (methods run: r²SCAN) used 14 vCPU-minutes.", "Of these, the runs added for the analysis of the Fermi level (methods run: r²SCAN) used 15 vCPU-minutes.", "A calculation may also rest on runs that weren't added for it."]}}